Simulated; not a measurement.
{"formula": "TiTaNb2", "space_group": "P4/mmm", "property": "Bader charges", "method": {"name": "r²SCAN, with Bader's analysis of the density", "program": "our DFT code", "known_error": "In our tests on over 100 crystals, our DFT code's and VASP's mean charges of an element differed by 0.01 e in the median, and by about 0.3 e at most, in perchlorates, where our DFT code's match a calculation with all the electrons."}, "notes": ["A Bader charge is not an oxidation state: in a salt it's usually smaller, and in an alloy it also counts how the atoms share the space.", "Our own script averages the atoms' charges, and gives any maximum of the density on a bond between two like atoms of a non-metal or metalloid to those atoms.", "Electrons between the atoms, as in an electride, count as an atom's unless the density has a maximum there.", "The values leave out spin–orbit coupling.", "The remaining notes are on the crystal's structure and ground state.", "r²SCAN can give a metal moments that are too large, or that the real one lacks, and can choose the wrong order."], "structure": {"cell": {"a": 3.314, "c": 6.534}, "sites": [["Ti", "1a", 0, 0, 0], ["Ta", "1b", 0, 0, 0.5], ["Nb", "2h", 0.5, 0.5, 0.254]], "relaxed_in": "r²SCAN", "starting_structure": "a calculated one from the Alexandria database"}, "values": {"mean_charges_e": {"Ti": 0.78, "Ta": -0.23, "Nb": -0.28}, "mean_basin_volumes_Å3": {"Ti": 12.8, "Ta": 19.2, "Nb": 19.8}}, "ground_state": {"method": "r²SCAN", "program": "our DFT code", "energy_above_hull_meV_per_atom": 55, "magnetic_order": "antiferromagnetic"}, "run_times": {"this_property": ["Our DFT code, r²SCAN single point with Bader charges (8 atoms, 1,372 k-points, spin-polarised): 49 s on 16 vCPUs (Intel Xeon)."]}}